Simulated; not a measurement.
{"formula": "C14H15NO", "space_group": "Pc", "property": "Bader charges", "method": {"name": "r²SCAN+rVV10, with Bader's analysis of the density", "program": "our DFT code", "known_error": "In our tests on over 100 crystals, our DFT code's and VASP's mean charges of an element differed by 0.01 e in the median, and by about 0.3 e at most, in perchlorates, where our DFT code's match a calculation with all the electrons."}, "notes": ["Sites are numbered by element in the order of the structure's list, and are given only where an element's atoms differ by 0.05 e or more.", "A Bader charge is not an oxidation state: in a salt it's usually smaller, and in an alloy it also counts how the atoms share the space.", "Our own script averages the atoms' charges, and gives any maximum of the density on a bond between two like atoms of a non-metal or metalloid to those atoms.", "The remaining notes are on the crystal's structure and ground state.", "In a crystal of molecules, the gap in r²SCAN+rVV10 was typically 35 to 45% narrower than by G₀W₀ in our tests."], "structure": {"cell": {"a": 13.452, "b": 5.182, "c": 7.972, "beta": 106.24}, "sites": [["C", "2a", 0, 0.0313, 0], ["C", "2a", 0.0052, 0.4149, 0.173], ["C", "2a", 0.0546, 0.1985, 0.1303], ["C", "2a", 0.339, 0.2698, 0.69], ["C", "2a", 0.3883, 0.4472, 0.8178], ["C", "2a", 0.3958, 0.0651, 0.6505], ["C", "2a", 0.4925, 0.4193, 0.9053], ["C", "2a", 0.4999, 0.0393, 0.739], ["C", "2a", 0.5501, 0.2141, 0.868], ["C", "2a", 0.6633, 0.184, 0.959], ["C", "2a", 0.7326, 0.337, 0.8699], ["C", "2a", 0.8456, 0.2934, 0.9568], ["C", "2a", 0.8967, 0.0789, 0.9151], ["C", "2a", 0.9017, 0.4596, 0.0863], ["H", "2a", 0.0375, 0.1375, 0.4662], ["H", "2a", 0.0471, 0.4526, 0.7737], ["H", "2a", 0.1794, -0.0127, 0.1796], ["H", "2a", 0.2024, 0.4617, 0.6287], ["H", "2a", 0.212, 0.2477, 0.4778], ["H", "2a", 0.3451, 0.3908, 0.3473], ["H", "2a", 0.3587, 0.0758, 0.0519], ["H", "2a", 0.5288, 0.4404, 0.5051], ["H", "2a", 0.5423, 0.1237, 0.2087], ["H", "2a", 0.6805, 0.2476, 0.0951], ["H", "2a", 0.6849, -0.0202, 0.9617], ["H", "2a", 0.7131, 0.2793, 0.7323], ["H", "2a", 0.7139, 0.4575, 0.3725], ["H", "2a", 0.856, 0.0543, 0.3136], ["H", "2a", 0.8646, 0.3702, 0.62], ["O", "2a", 0.1562, 0.1566, 0.2176], ["N", "2a", 0.2314, 0.2872, 0.6083]], "relaxed_in": "r²SCAN+rVV10", "starting_structure": "a measured one from the Crystallography Open Database"}, "values": {"mean_charges_e": {"C": 0.04, "H": 0.13, "O": -1.24, "N": -1.23}, "charges_of_unlike_sites_e": {"C1": -0.03, "C2": -0.04, "C3": 0.49, "C4": 0.34, "C5": -0.03, "C6": -0.04, "C7": -0.05, "C8": -0.04, "C9": -0.02, "C10": 0.03, "C11": 0.04, "C12": -0.01, "C13": -0.05, "C14": -0.04, "H1": 0.06, "H2": 0.05, "H3": 0.62, "H4": 0.42, "H5": 0.44, "H6": 0.05, "H7": 0.06, "H8": 0.05, "H9": 0.04, "H10": 0.0, "H11": 0.0, "H12": 0.0, "H13": 0.0, "H14": 0.05, "H15": 0.05}, "mean_basin_volumes_Å3": {"C": 10.1, "H": 6.0, "O": 16.8, "N": 15.4}}, "ground_state": {"method": "r²SCAN+rVV10", "program": "our DFT code", "energy_above_hull_meV_per_atom": 130, "magnetic_order": "none"}, "notes_on_the_results": {"notes": ["The remaining notes are on the crystal's structure and ground state.", "Its volume ends 5% smaller than in the measured structure from which it began. The calculation leaves out thermal and zero-point expansion."]}, "run_times": {"this_property": ["Our DFT code, r²SCAN+rVV10 single point with Bader charges (62 atoms, 80 k-points): 61 s on 16 vCPUs (Intel Xeon)."]}}